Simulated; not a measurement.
{"formula": "AgPb(CO3)2", "space_group": "C2/c", "property": "magnetic ordering temperature, exchange couplings and magnons", "method": {"name": "r²SCAN fit to collinear orders' energies, with a classical Monte Carlo", "program": "The DFT code and UppASD 6.0.2", "known_error": "Our tests had too few crystals with such spins to give its error."}, "notes": ["The couplings are from the energies of collinear orders, with the relaxed crystal held. 14 runs were made, in cells of up to 40 atoms. The k-meshes have 36 to 75 points.", "The Curie–Weiss temperature is much rougher than an ordering temperature, and can have the wrong sign where couplings compete.", "A coupling's neighbours are the number of such pairs that an atom of its first site has, on average.", "With the same couplings, quantum spins S would have mean-field and Curie–Weiss temperatures (S + 1)/S times as large as these classical ones.", "The values leave out spin–orbit coupling.", "The remaining notes are on the crystal's structure and ground state.", "r²SCAN can choose the wrong magnetic order, or give one to a crystal that really has none."], "caution": "Some of these results are doubtful; see the notes after them.", "values": {"neel_temperature_K": 69, "mean_field_temperature_K": 160, "curie_weiss_temperature_K": -160, "model_keeps_the_order": true, "magnon_bandwidth_meV": 97, "fastest_magnon_speed_km_per_s": 70, "mean_spins_with_what_they_induce_μB": {"Ag": 0.9}, "chief_couplings": [{"pair": "Ag–Ag", "distance_Å": 6.41, "neighbours": 4, "spins": "opposed", "J_meV": -10.3}]}, "structure": {"cell": {"a": 8.628, "b": 9.492, "c": 6.374, "beta": 100.21}, "sites": [["Ag", "4e", 0, 0.0986, 0.25], ["Pb", "4e", 0, 0.6448, 0.25], ["C", "8f", 0.2292, 0.3663, 0.2324], ["O", "8f", 0.1261, 0.4425, 0.1165], ["O", "8f", 0.1392, 0.0839, 0.6705], ["O", "8f", 0.2077, 0.2324, 0.2512]], "relaxed_in": "r²SCAN", "starting_structure": "a calculated one from the Alexandria database"}, "ground_state": {"method": "r²SCAN", "program": "dft", "energy_above_hull_meV_per_atom": 26, "magnetic_order": "antiferromagnetic"}, "notes_on_the_results": {"notes": ["They are fitted to E = −Σ J e·e over pairs of unit vectors, so a positive J favours parallel spins. There are 5 couplings, out to 6.5 Å, which take in those of longer bonds. Of the couplings, 4 are too small to tell from none, and taken as none. The fit misses the energies by 2.1 meV per spin, where those energies span 45 meV per spin. So large a misfit could hide weak couplings that matter, so the results are rough. Divalent silver is like divalent copper, for which KCuF₃ came out over four times too warm, and it has hardly been tested here.", "All of one atom's couplings add up to: Ag +41.3 meV. In such a sum each counts as positive where it favours this order. In the model, parallel spins lie 41 meV per spin above this order, with the structure held.", "In the model this order is stable against every small turn, so no spiral, canting or other order lies lower.", "In one direction its order has next to no stiffness, since its layers or chains are hardly coupled or since couplings cancel, and a lone layer or chain of such spins never quite orders. So the Monte Carlo's figure is only an estimate: the temperature at which the order spreads across the finite sample that was simulated, or across one of its layers. Whether and where the real crystal orders would depend on its anisotropy and on quantum fluctuations, which are left out.", "The magnons are from linear spin-wave theory without anisotropy. The long waves' speed in the slowest direction couldn't be settled.", "The remaining notes are on the crystal's structure and ground state.", "The ground state's band edges weren't searched for again with spin–orbit coupling, so its gap with that may be too wide.", "Without a U, the gap in r²SCAN of a compound with moments on an open d shell can be several times too narrow."]}, "run_times": {"this_property": ["r²SCAN single point, 14 runs (spin-polarised): from 9 s (20 atoms, 75 k-points) to 48 s (40 atoms, 40 k-points) on 16 vCPUs (Intel Xeon), summing to 7.0 min.", "UppASD, classical Heisenberg Monte Carlo temperature scan with the model's ground state and spin waves (4 spins and 8 couplings per cell, supercells of some thousands of spins): 35 s on 16 vCPUs (AMD EPYC).", "Together these used 2.0 vCPU-hours."]}}